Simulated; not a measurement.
{"subject": "Segregation of F to the coincidence interface of Al(111) with Ti-terminated TiN(111)", "series": ["Guests at the coincidence interface of Al(111) with Ti-terminated TiN(111), in which the guest changes", "F at the interfaces of Al (fcc), in which the other material or the faces that meet changes"], "method": "Plane-wave PAW r²SCAN, at a cutoff of 570 eV, with no spin–orbit coupling, zero-point energy or entropy. The periodic cell has 161 sites and one guest for every 0.90 nm² of the interface, 10.2 Å from its images. Its size is fixed, and its second interface, whose atoms are held, is 13.9 Å away across the Al. The learned potential PET-MAD proposed forms at the interface from 66 starts. r²SCAN relaxed 8 of those forms, mostly the likeliest to be lowest. The perfect crystal, in a cell of 256 sites, was searched likewise. The starts had the guest both on sites and in holes, and an atom that it replaces goes to the perfect crystal. A guest beside a vacancy wasn't tried, and a large one may lie lower there. Nor was it tried on the sites of the TiN or inside that, where it may lie lower. Relaxations ran to 0.015 eV/Å, looser than the program's default, on 4 k-points with a Gaussian smearing of 0.25 eV. Each energy is a single point on 28 k-points, at a smearing of 0.15 eV, with a search for lower electronic states, extrapolated to no smearing. In those the program solves a few k-points and interpolates to the rest, which isn't its default, and the search's trials take a coarser mesh. The other cells' meshes are about as dense. The other methods are such single points on r²SCAN's lowest structures, scaled to their own volume of Al: PBEsol (510 eV, lengths × 1.0048) and RPBE (510 eV, lengths × 1.0177). Neighbours are an element's atoms up to 1.25 times as far as its nearest. A Bader charge is left out where the program warned that the basins are ill-defined. A segregation energy is a form's energy less that of the guest's lowest form in the perfect crystal, so a negative one means that the interface binds it. Whether the guest would dissolve or precipitate isn't tested.", "known_errors": "In our tests on 6 cases at interfaces, twice the area moved the lowest segregation energy by 0.04 eV on average (8% of the mean size, and at most 0.11 eV), and the change in the work of separation by 0.07 eV on average (8% of the mean size, and at most 0.18 eV). Harder searches on other potentials found a form over 0.05 eV lower, in the bulk or at the interface, in none of 20 random cases, and on the faces in 4 of 20. None of those tests had a compound wire or SiO2. ", "lab_check": "Too few measurements could be compared to pass or fail our segregation energies at interfaces. Against the only one, a loosely measured enthalpy at Al's interface with Al₂O₃, r²SCAN bound the guest too weakly, by 57% of the measured size.", "clean_interface": {"method": "r²SCAN", "surface_cells_of_wire_and_partner": [13, 12], "angle_between_their_shortest_lattice_vectors_deg": 16.1, "wire_strain_percent": 0, "partner_principal_strains_percent": [-1.7, -1.7], "wire_thickness_A": 13.9, "partner_thickness_A": 9.6, "wire_atoms_in_a_full_layer": 13, "wire_atoms_added_at_the_interface": -1, "wires_outer_layers": [{"atoms": 12, "spacing_from_the_partners_first_layer_A": 2.22}], "pairs_across_the_interface": {"Al-N": {"shortest_A": 3.73}, "Al-Ti": {"shortest_A": 2.75, "within_3.37_A": {"pairs_per_nm2": 40.1, "mean_A": 2.79}}}, "parted_face": "The faces keep the interface's own arrangement or number of atoms, so they aren't both perfect.", "work_of_adhesion_against_a_perfect_face_J_m2": 3.71, "work_of_parting_one_layer_within_the_wire_J_m2": 1.79, "found_by": "learned potentials' searches over translations and the number of the wire's atoms, with the lowest forms relaxed in r²SCAN. The orientation and termination were chosen, and the interface was kept sharp."}, "in_the_perfect_crystal": [{"form": "off its site, with one Al site left empty 1.6 Å away", "r²SCAN": {"site_without_the_guest": {"neighbours": "12 Al at a mean 2.82 Å", "Voronoi_volume_A3": 15.9}, "guest_off_that_site_A": 1.56, "guest_to_neighbours_A": {"Al": [1.94, 1.94, 1.94]}, "guest_Voronoi_volume_A3": 15.0, "largest_move_of_the_host_A": 0.16, "guest_Bader_charge_e": -1.08, "guest_Hirshfeld_moment_muB": 0.0}, "PBEsol": {"guest_Hirshfeld_moment_muB": 0.0}, "RPBE": {"guest_Hirshfeld_moment_muB": 0.0}}, {"form": "interstitial", "r²SCAN": {"nearest_site_of_the_clean_cell_A": 1.73, "guest_to_neighbours_A": {"Al": [2.0, 2.0, 2.0, 2.0]}, "guest_Voronoi_volume_A3": 11.7, "largest_move_of_the_host_A": 0.27, "guest_Bader_charge_e": -1.14, "guest_Hirshfeld_moment_muB": 0.0, "above_the_lowest_eV": 0.31}}], "at_the_interface": [{"form": "in place of Al, 2.8 Å from the plane", "such_places_per_nm2": 3.34, "r²SCAN": {"site_without_the_guest": {"neighbours": "10 Al at a mean 2.79 Å", "Voronoi_volume_A3": 16.5}, "guest_off_that_site_A": 0.96, "guest_to_neighbours_A": {"Al": [1.72]}, "guest_Voronoi_volume_A3": 16.9, "largest_move_of_the_host_A": 0.2, "guest_Hirshfeld_moment_muB": 0.0, "segregation_energy_eV": -0.79}, "PBEsol": {"guest_Hirshfeld_moment_muB": 0.0}, "RPBE": {"guest_Hirshfeld_moment_muB": 0.0}}, {"form": "in place of Al, 2.8 Å from the plane", "such_places_per_nm2": 3.34, "r²SCAN": {"site_without_the_guest": {"neighbours": "11 Al at a mean 2.83 Å", "Voronoi_volume_A3": 16.5}, "guest_off_that_site_A": 1.34, "guest_to_neighbours_A": {"Al": [1.78, 1.99]}, "guest_Voronoi_volume_A3": 16.3, "largest_move_of_the_host_A": 0.22, "guest_Hirshfeld_moment_muB": 0.0, "segregation_energy_eV": -0.68}}, {"form": "in place of Al, 2.8 Å from the plane", "such_places_per_nm2": 3.34, "r²SCAN": {"site_without_the_guest": {"neighbours": "12 Al at a mean 2.86 Å", "Voronoi_volume_A3": 16.5}, "guest_off_that_site_A": 1.49, "guest_to_neighbours_A": {"Al": [1.8, 1.97]}, "guest_Voronoi_volume_A3": 16.1, "largest_move_of_the_host_A": 0.24, "guest_Hirshfeld_moment_muB": 0.0, "segregation_energy_eV": -0.54}}, {"form": "interstitial, 1.1 Å from the plane", "such_places_per_nm2": 3.34, "r²SCAN": {"nearest_site_of_the_clean_cell_A": 1.63, "guest_to_neighbours_A": {"Al": [1.97, 2.01, 2.08], "Ti": [2.18]}, "guest_Voronoi_volume_A3": 12.6, "largest_move_of_the_host_A": 0.35, "guest_Hirshfeld_moment_muB": 0.0, "segregation_energy_eV": -0.36}}, {"form": "in place of Al, 2.2 Å from the plane (the tightest site)", "such_places_per_nm2": 1.11, "r²SCAN": {"site_without_the_guest": {"neighbours": "12 Al at a mean 2.85 Å", "Voronoi_volume_A3": 16.3}, "guest_off_that_site_A": 1.32, "guest_to_neighbours_A": {"Al": [1.99, 2.0, 2.01]}, "guest_Voronoi_volume_A3": 15.1, "largest_move_of_the_host_A": 0.08, "guest_Bader_charge_e": -1.09, "guest_Hirshfeld_moment_muB": 0.0, "segregation_energy_eV": -0.3}}, {"form": "in place of Al, on the plane (the roomiest site)", "such_places_per_nm2": 3.34, "r²SCAN": {"site_without_the_guest": {"neighbours": "7 Al at a mean 2.89 Å and 3 Ti at a mean 2.78 Å", "Voronoi_volume_A3": 17.5}, "guest_off_that_site_A": 1.03, "guest_to_neighbours_A": {"Ti": [2.08, 2.08, 2.1], "N": [2.84, 2.87, 2.87]}, "guest_Voronoi_volume_A3": 16.2, "largest_move_of_the_host_A": 0.15, "guest_Hirshfeld_moment_muB": 0.0, "segregation_energy_eV": -0.21}}], "lowest_form": {"segregation_energy_eV": {"r²SCAN": -0.79, "PBEsol": -0.68, "RPBE": -0.72}, "agreement": "The methods agree on the sign. In r²SCAN, PBEsol and RPBE the interface binds the guest. They span 0.11 eV, or 14% of the largest."}, "cohesion": {"method": "The cell is parted between its two materials by 13 Å of vacuum, with a dipole correction, and relaxed. The change in the work of separation is the guest's energy on the faces less that in its lowest form at the interface (Rice and Wang's measure), so a positive one strengthens it and a negative one embrittles it. This is ideal brittle parting, with no plasticity, and it matters only as far as the guest gathers there. r²SCAN relaxed 6 of the potential's forms on the faces. Some places that would also draw an added Al atom out of the perfect crystal aren't counted for an added guest. The two materials stay joined at the cell's second interface.", "lab_check": "This sort missed its lab check, of the sign of a guest's effect on adhesion. With the guest in the lowest form that counted on either face, r²SCAN (in some cases r²SCAN+rVV10) had the right sign in 12 of 13 cases where it lowers a measured adhesion, and in 6 of 11 where it raises one (3 of 11 before we found values on oxides' faces unsound, and stopped counting them). With the guest kept on the wire's face those were 9 of 13 and 9 of 11. Most of the measurements are loose, and a bare face can be far more reactive than a real one.", "doubts": ["Some of these results are doubtful; see the notes after them."], "with_the_guest_on_the_face_of_the_wire": {"form": "0.9 Å beyond the outermost plane of the face of Al, with one Al site left empty 2.0 Å away", "r²SCAN": {"site_without_the_guest": {"neighbours": "9 Al at a mean 2.93 Å"}, "guest_off_that_site_A": 1.97, "guest_to_neighbours_A": {"Al": [1.86, 1.88]}, "largest_move_of_the_host_A": 0.78, "guest_Bader_charge_e": -1.0, "guest_Hirshfeld_moment_muB": 0.0, "change_in_work_function_eV": 0.0, "segregation_energy_eV": -1.97}, "PBEsol": {"guest_Hirshfeld_moment_muB": 0.0}, "RPBE": {"guest_Hirshfeld_moment_muB": 0.0}}, "with_the_guest_on_the_face_of_the_other_material": {"form": "added, 1.3 Å beyond the outermost plane of the face of TiN", "r²SCAN": {"guest_to_neighbours_A": {"Ti": [2.12, 2.12, 2.12]}, "largest_move_of_the_host_A": 0.07, "guest_Bader_charge_e": -0.83, "guest_Hirshfeld_moment_muB": 0.06, "change_in_work_function_eV": -0.06, "segregation_energy_eV": -2.91}, "PBEsol": {"guest_Hirshfeld_moment_muB": 0.04}, "RPBE": {"guest_Hirshfeld_moment_muB": 0.05}, "change_in_work_of_separation_eV_per_guest": {"r²SCAN": -2.12, "PBEsol": -2.17, "RPBE": -2.01}}, "notes_on_the_results": {"doubts": ["In r²SCAN, PBEsol and RPBE, on the faces, the cell without the guest is magnetic, and the guest can change its moments.", "The clean Al parts more easily within itself, so this isn't where the joint would break, and its own atoms may also gain by staying on the other face.", "So its faces are metastable, and the value of a guest that disturbs them is unsure by up to about 1.6 eV."]}}, "structure": {"about": "The lowest form at the interface, relaxed in r²SCAN, in Å, from the guest outwards. The interface is normal to z.", "cell": [[9.887, 2.446, 0.0], [-7.062, 7.339, 0.0], [0.0, 0.0, 23.501]], "atoms": "F 0.00 0.00 0.00; Al -0.11 0.03 1.71; Al -2.64 -0.04 -0.83; Al -1.14 -2.47 -0.78; Al -1.27 2.42 -0.86; Al 1.71 -2.41 -0.73; Al 1.59 2.52 -0.84; Al 3.04 0.10 -0.80; Al 2.72 -0.84 1.66; Al 2.08 1.99 1.68; Al 0.51 -2.88 1.64; Al -1.18 0.81 -3.05; Al 0.25 -1.61 -3.02; Al -2.28 -2.00 1.63; Al -0.76 2.92 1.67; Al -2.90 0.90 1.65; Al 1.63 0.82 -3.04; Ti 1.54 0.42 3.87; Ti -0.59 -1.63 3.86; Ti -1.29 1.25 3.86; Al -2.58 -1.62 -3.08; Al 0.23 3.29 -3.09; Al 3.07 -1.62 -3.05; Al -4.06 2.44 -0.72; Ti 2.23 -2.44 3.86; Al -4.02 0.84 -3.08; Al 4.46 -2.44 -0.76; Ti 0.84 3.27 3.88; Al -2.62 3.29 -3.09; Ti -3.41 -0.80 3.87; Al -1.17 -4.07 -3.08; Al 3.44 -3.59 1.64; Al 4.86 1.19 1.64; N 1.06 -1.22 5.03; Al 1.32 4.86 1.65; N 0.36 1.64 5.03; Al 1.64 -4.06 -3.04; N -1.76 -0.39 5.02; Al -5.43 0.03 -0.76; Al 4.49 0.83 -3.09; Al -1.14 -0.82 -5.37; Al 0.27 1.64 -5.35; Al 1.69 -0.82 -5.35; Ti 4.36 -0.40 3.87; Ti 3.66 2.46 3.86; Al 5.85 0.01 -0.73; Ti 0.13 -4.48 3.86; Ti -4.11 2.06 3.85; N 3.18 0.82 5.03; Al 5.58 -1.60 1.63; N -1.05 -3.26 5.03; N -2.47 2.46 5.03; Al -5.71 1.60 1.63; Al -2.56 1.63 -5.36; Ti -0.12 0.01 6.24; Al 0.28 -3.24 -5.36; Al 3.10 1.64 -5.37; N 3.88 -2.03 5.03; N 2.48 3.68 5.04; N 1.77 -4.07 5.04; Al -3.97 -0.80 -5.41; Al -2.55 -3.25 -5.41; N -4.58 0.42 5.03; Al 5.89 -1.61 -3.09; Ti 2.70 -0.81 6.25; Al -1.16 4.09 -5.39; Ti 2.00 2.04 6.25; Ti 0.59 -2.84 6.25; Ti -0.82 2.86 6.25; Ti -2.24 -2.03 6.24; Ti -2.94 0.83 6.24; Al 1.69 4.10 -5.37; Al 3.08 -3.26 -5.39; Al 4.50 -0.81 -5.41; Ti 5.07 -3.25 3.87; Al -6.88 2.46 -0.72; Al -6.81 0.84 -3.07; Al 0.36 -0.01 -7.64; Al 7.23 -2.41 -0.77; N 1.52 0.41 7.52; N -0.59 -1.62 7.51; N -1.30 1.24 7.52; Al -5.38 1.65 -5.39; N 6.01 0.01 5.03; Ti 4.82 1.23 6.25; Ti 3.42 -3.66 6.25; Al -2.50 -0.01 -7.69; Al -1.14 2.41 -7.64; Al -1.08 -2.44 -7.71; Al 1.69 2.49 -7.64; N 2.23 -2.44 7.52; N 0.83 3.27 7.52; Ti 7.19 -1.21 3.87; Al 1.73 -2.45 -7.69; N -3.42 -0.80 7.51; Al 3.13 0.02 -7.68; Ti 5.54 -1.62 6.25; Ti -5.77 1.64 6.25; N 4.35 -0.40 7.51; N 3.65 2.45 7.51; N 0.12 -4.48 7.52; N -4.12 2.05 7.52; N 6.72 -2.84 5.03; Ti 1.04 -1.22 8.78; Ti 0.35 1.63 8.79; Ti -1.77 -0.39 8.79; Al -3.95 2.43 -7.71; Al 4.52 -2.48 -7.71; Ti 3.17 0.81 8.79; Al -5.37 0.03 -7.72; Ti -1.06 -3.26 8.78; Ti -2.47 2.46 8.78; N 5.06 -3.25 7.51; Al 5.95 0.01 -7.70; Ti 3.88 -2.04 8.78; Ti 2.48 3.66 8.78; Ti 1.76 -4.07 8.78; Ti -4.59 0.42 8.78; Al -0.90 0.57 -9.90; N -0.16 0.01 10.02; Al 1.89 1.08 -9.90; Al 0.70 -1.53 -10.05; N 2.70 -0.83 10.00; N 2.01 2.00 10.02; N 0.56 -2.85 10.00; N -2.26 -2.02 9.97; Al 0.05 3.25 -9.90; N -0.80 2.89 10.02; N -2.96 0.83 10.00; N 7.18 -1.22 7.51; Al -2.45 -1.67 -10.03; Al -6.77 2.48 -7.70; Ti 6.00 0.00 8.77; Ti 8.36 -2.44 6.25; Al 3.35 -1.63 -10.05; Al -2.57 2.91 -10.05; Al -3.98 0.67 -10.05; Al -1.15 -3.92 -10.05; Al 7.35 -2.44 -7.69; Al 1.76 -4.07 -10.08; Al 4.61 0.86 -10.03; N 4.82 1.20 9.97; N 3.42 -3.65 10.00; Ti 1.48 0.33 11.14; Ti -1.35 1.30 11.14; Ti -0.66 -1.62 11.18; Ti 6.71 -2.85 8.79; N 5.55 -1.62 9.97; Ti 2.20 -2.46 11.17; Ti 0.91 3.27 11.14; N -5.77 1.61 10.00; Ti -3.47 -0.80 11.15; Al 5.94 -1.63 -10.03; Ti 4.36 -0.45 11.15; Ti 3.67 2.39 11.18; Ti 0.14 -4.50 11.17; Ti -4.13 2.08 11.17; Al -6.98 1.08 -10.05; Ti 5.09 -3.21 11.18; N 8.37 -2.44 10.00; Ti 7.21 -1.18 11.15"}, "run_times": ["relaxations with the learned potential PET-MAD, which propose the guest's sites, 4 runs (161 to 256 atoms): 229 to 1,078 s each on 16 vCPUs (AMD EPYC, Intel Xeon).", "r²SCAN relaxation, 13 runs (161 to 257 atoms): 134 to 492 s each on 8 vCPUs (AMD EPYC, Intel Xeon).", "r²SCAN single point, with a search for lower electronic states, in the DFT code (256 atoms): 211 s on 32 vCPUs (AMD EPYC).", "r²SCAN single point, with a search for lower electronic states, in the DFT code, 8 runs (161 to 257 atoms): 24 to 203 s each on one H100.", "PBEsol stresses of the perfect crystal, for its lattice, in the DFT code (1 atoms): 4 s on 16 vCPUs (AMD EPYC).", "PBEsol single point, with a search for lower electronic states, in the DFT code, 9 runs (161 to 256 atoms): 16 to 95 s each on one H100.", "RPBE stresses of the perfect crystal, for its lattice, in the DFT code (1 atoms): 4 s on 16 vCPUs (AMD EPYC).", "RPBE single point, with a search for lower electronic states, in the DFT code, 9 runs (161 to 256 atoms): 17 to 92 s each on one H100.", "r²SCAN single point, with a search for lower electronic states, in the DFT code, 7 runs (161 to 162 atoms): 611 to 1,187 s each on 16 vCPUs (AMD EPYC, AMD EPYC 9755, Intel Xeon).", "r²SCAN relaxation, 10 runs (161 to 162 atoms): 22 to 42 s each on one H100.", "r²SCAN relaxation, 2 runs (161 atoms): 601 to 645 s each on 16 vCPUs (AMD EPYC)."]}